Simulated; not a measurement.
{"formula": "MnNi2Rh", "space_group": "P4/mmm", "property": "relaxed structure and formation energy", "method": {"name": "r²SCAN", "program": "dft", "known_error": "On magnetic metals in our tests, it missed measured formation enthalpies by 0.08 eV per atom and volumes by 2% on average. Its competing phases and elements may have used any of our builds. Put on one zero, their energies agreed within 0.13 meV per atom in nine of ten, but about one magnetic run in fifty ended in another state."}, "notes": ["A learned potential took the relaxation's first steps, and DFT finished it. No distortion of lower symmetry was looked for, except any that an order of spins or orbitals brings, so the crystal may be unstable against one.", "The hull is built from a list of measured and predicted phases of these elements, in the same method. Most of those were relaxed by a learned potential and then loosely by DFT, which in a few left the potential's cell as it was.", "In our tests the cohesive energies of 22 transition metals missed by 0.4 eV per atom on average, and a compound carries its elements' errors in proportion.", "The states at the Fermi level are averaged over about 0.1 eV.", "The formation energy is relative to antiferromagnetic δ-Mn (lower in r²SCAN than its usual form), ferromagnetic fcc Ni and fcc Rh.", "Our list of phases has no other structure of this formula, so none was compared.", "r²SCAN can give a metal moments that are too large, or that the real one lacks, and can choose the wrong order."], "caution": "Some of these results are doubtful; see the notes after them.", "values": {"formation_energy_eV_per_atom": -0.169, "energy_above_hull_meV_per_atom": 42, "cohesive_energy_eV_per_atom": 4.66, "band_gap_eV": 0.0, "states_at_fermi_level_per_eV_per_atom": 1.01, "unenhanced_sommerfeld_coefficient_mJ_per_K2_per_mol_of_atoms": 2.39, "density_g_per_cm3": 9.42, "volume_Å3_per_atom": 12.13, "magnetic_order": "ferromagnetic", "kind_of_order_is_decided_in_this_method": false, "net_moment_μB_per_formula_unit": 5.35, "dimensions_of_bonding": 3, "is_polar": false, "nearest_neighbours_Å": {"Mn–Rh": 2.57, "Ni–Ni": 2.57}, "neighbours": {"Mn": "4 Rh at 2.57 Å and 8 Ni at 2.59 Å [cuboctahedron]", "Ni": "4 Ni at 2.57 Å, 4 Mn at 2.59 Å and 4 Rh at 2.59 Å [cuboctahedron]", "Rh": "4 Mn at 2.57 Å and 8 Ni at 2.59 Å [cuboctahedron]"}, "shortest_distances_of_other_pairs_Å": {"Mn–Mn": 3.63, "Rh–Rh": 3.63}, "lowest_mixture_of_other_formulas": [{"formula": "MnNi3", "space_group": "Pm-3m", "share_of_atoms": 0.667, "formation_energy_eV_per_atom": -0.203, "structure_is_from": "the Materials Project"}, {"formula": "MnRh7", "space_group": "Fm-3m", "share_of_atoms": 0.222, "formation_energy_eV_per_atom": -0.129, "structure_is_by_analogy": true}, {"formula": "MnRh", "space_group": "Pm-3m", "share_of_atoms": 0.111, "formation_energy_eV_per_atom": -0.42, "structure_is_from": "the Materials Project"}], "energy_above_that_mixture_meV_per_atom": 42}, "structure": {"cell": {"a": 3.629, "c": 3.682}, "sites": [["Mn", "1a", 0, 0, 0], ["Ni", "2e", 0, 0.5, 0.5], ["Rh", "1c", 0.5, 0.5, 0]], "relaxed_in": "r²SCAN", "before_relaxation": {"source": "a calculated one from the Alexandria database", "space_group": "P4/mmm", "cell": {"a": 3.637, "c": 3.694}, "sites": [["Mn", "1a", 0, 0, 0], ["Ni", "2e", 0, 0.5, 0.5], ["Rh", "1c", 0.5, 0.5, 0]]}}, "notes_on_the_results": {"notes": ["The magnetic order is undecided, since the lowest states are too close to rank with confidence."]}, "run_times": {"relaxation_and_ground_state": ["The learned potential PET-OMat, first guess at the structure, which DFT may not use (4 atoms): 8 s on 4 vCPUs (Intel Xeon).", "r²SCAN single point, 12 runs (spin-polarised): from 7 s (4 atoms, 200 k-points) to 57 s (16 atoms, 256 k-points, light settings) on 4 vCPUs (AMD EPYC), summing to 4.1 min.", "r²SCAN single point (16 atoms, 1,176 k-points, spin-polarised): 46 s on 16 vCPUs (AMD EPYC).", "r²SCAN relaxation (4 atoms, 700 k-points, spin-polarised, 6 steps): 23 s on 4 vCPUs (AMD EPYC).", "r²SCAN relaxation, 4 runs (spin-polarised, 5 steps): from 13 s (8 atoms, 350 k-points) to 23 s (16 atoms, 200 k-points) on 16 vCPUs (AMD EPYC), summing to 77 s.", "r²SCAN single point with band energies (4 atoms, 4,704 k-points, bands at 382 k-points, spin-polarised): 10 s on 16 vCPUs (AMD EPYC).", "Together these used 54 vCPU-minutes."]}}